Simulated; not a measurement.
{"formula": "CrCo4Ga3", "space_group": "P4/mmm", "property": "magnetic ground state among collinear orders", "method": {"name": "r²SCAN", "program": "dft", "known_error": "On metals of V to Ni other than oxides and halides in our tests, it told rightly whether a magnet has a net moment or is an antiferromagnet in 82 of 96, made strong magnets' net moments 14% too large on average, and gave moments to 13 of 22 that have no magnetic order. Its competing phases and elements may have used any of our builds. Put on one zero, their energies agreed within 0.13 meV per atom in nine of ten, but about one magnetic run in fifty ended in another state."}, "notes": ["The moments are spins alone, and a site's is that within a sphere whose radius is about 0.4 of its atom's shortest bond.", "A label such as Co1 counts that element's sites, in the structure's order.", "r²SCAN puts the magnetic metals Cr, Fe and Co too low in energy beside many of their compounds, so one that has been made can seem unstable, most of all where that element is among its competing phases.", "Plain r²SCAN's moments in the antiferromagnetic metals that we tested were about right where the measured ones are large, but 1 to 2 μB too high where those are about 2 μB or less. Plain r²SCAN also gives moments, small or large, to many metals that have no magnetic order."], "caution": "Some of these results are doubtful; see the notes after them.", "values": {"magnetic_order": "antiferromagnetic", "kind_of_order_is_decided_in_this_method": false, "net_moment_μB_per_formula_unit": 0.0, "site_moments_μB": {"Cr": [1.78, -1.78], "Co1": [1.21, -1.21], "Co2": [0.17, -0.17]}, "list_of_orders": [{"order": "the ground state's order (spins opposed in none of the Co1–Cr pairs at 2.45 Å, none of the Co1–Co1 pairs at 2.81 Å and 1/5 of the Co2–Co2 pairs at 2.84 Å)", "energy_meV_per_magnetic_atom": -0.6}, {"order": "parallel spins (1.2 μB on only half of the Co)", "energy_meV_per_magnetic_atom": 0}, {"order": "spins opposed in 1/4 of the Co1–Cr pairs at 2.45 Å, none of the Co1–Co1 pairs at 2.81 Å and 2/5 of the Co2–Co2 pairs at 2.84 Å (0.5 to 1.3 μB on Co)", "energy_meV_per_magnetic_atom": 30}, {"order": "spins opposed in all of the Co1–Cr pairs at 2.45 Å, none of the Co1–Co1 pairs at 2.81 Å and none of the Co2–Co2 pairs at 2.84 Å (2.2 μB on Cr)", "energy_meV_per_magnetic_atom": 245}]}, "measured": ["Measured on CoCr0.25Ga0.75 (alloy): saturation moment per atom 0.35 μB (0 K, quenched, bulk magnetic measurements)."], "structure": {"cell": {"a": 2.846, "c": 11.455}, "sites": [["Cr", "1a", 0, 0, 0], ["Co", "2h", 0.5, 0.5, 0.1231], ["Co", "2h", 0.5, 0.5, 0.3762], ["Ga", "1b", 0, 0, 0.5], ["Ga", "2g", 0, 0, 0.2467]], "relaxed_in": "r²SCAN", "starting_structure": "a calculated one from the Alexandria database"}, "ground_state": {"method": "r²SCAN", "program": "dft", "energy_above_hull_meV_per_atom": 37}, "notes_on_the_results": {"notes": ["By their coarse meshes of k-points, the list's energies can be several meV off.", "The magnetic order is undecided, since the lowest states are too close to rank with confidence. One of them has a net moment of 3.9 μB per formula unit, and the values are for another. Spins are parallel out to 8.54 Å, and opposed in all of the Co1–Co1 pairs at 8.63 Å and in none at 9.00 Å. That leaves out the Co atoms with smaller moments. The spins form (001) layers 1.4 to 8.6 Å apart, three up and three down.", "This is the lowest state found from 20 collinear starts. The list's distances and energies, per magnetic atom, are from rougher runs with fewer k-points, on the structure relaxed from parallel spins. With the two compared states relaxed and with the full k-points, this state lies 1.5 meV per magnetic atom below parallel spins. The list leaves out further states, from +55 up. The atoms that count as magnetic here are all of the Cr and half of the Co."]}}